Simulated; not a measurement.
{"formula": "SrTeSe2", "space_group": "P1", "property": "effective masses", "method": {"name": "r²SCAN+rVV10 without spin–orbit coupling or phonons, as the bare bands' conductivity masses, averaged over each edge's carriers at 300 K", "program": "The DFT code and BoltzTraP2 26.3.1", "known_error": "In our tests against HSE06 with spin–orbit coupling, r²SCAN's mean masses were 8% off for the electrons of 12 semiconductors and 13% off for the holes of nine, which were mostly too light."}, "notes": ["A carrier's mass is the harmonic mean over directions.", "The distance to the next band is the least at one k-point, among the states within 0.1 eV of the edge.", "Spin–orbit coupling on its heavy atoms can change the masses markedly.", "Coordinates of k are in the reciprocal axes of the conventional cell.", "The remaining notes are on the crystal's structure and ground state.", "Without spin–orbit coupling, a narrow gap in r²SCAN+rVV10 of a compound of Sb, Te, Hg or Tl can be too wide as well as too narrow."], "structure": {"cell": {"a": 4.307, "b": 7.405, "c": 7.822, "alpha": 89.13, "beta": 72.47, "gamma": 85.74}, "sites": [["Sr", "1a", 0, 0, 0], ["Sr", "1a", 0.1946, 0.4935, 0.5734], ["Te", "1a", 0.5995, 0.043, 0.5401], ["Te", "1a", 0.7238, 0.5649, 0.0731], ["Se", "1a", 0.3673, 0.8219, 0.2735], ["Se", "1a", 0.5665, 0.7564, 0.7433], ["Se", "1a", 0.5929, 0.2614, 0.8081], ["Se", "1a", 0.8794, 0.3356, 0.2922]], "relaxed_in": "r²SCAN+rVV10", "starting_structure": "a calculated one from the Alexandria database"}, "values": {"electron_mass_mₑ": 0.32, "electron_masses_by_direction_mₑ": {"at 2° from [01−1]": 0.12, "at 6° from [1−1−1]": 1.6, "at 15° from a": 2.9}, "electron_density_of_states_mass_mₑ": 1.2, "effective_density_of_conduction_states_at_300_K_per_cm3": 3.4e+19, "conduction_bottom_at": "Γ", "distance_to_the_next_conduction_band_eV": 0.22, "hole_mass_mₑ": 0.52, "hole_masses_by_direction_mₑ": {"at 3° from [011]": 0.28, "at 5° from [01−1]": 0.69, "at 6° from the normal to the bc plane": 1.4}, "hole_density_of_states_mass_mₑ": 1.3, "effective_density_of_valence_states_at_300_K_per_cm3": 3.8e+19, "valence_top_at": "near k = (0.17, 0.46, 0.58)", "distance_to_the_next_valence_band_eV": 0.38}, "ground_state": {"method": "r²SCAN+rVV10", "program": "dft", "energy_above_hull_meV_per_atom": 68, "magnetic_order": "none"}, "notes_on_the_results": {"notes": ["The valence band comes within 0.02 eV of its top at a point near k = (0.13, −0.33, 0.36) too."]}, "run_times": {"this_property": ["r²SCAN+rVV10 single point with band energies, 6 runs (8 atoms, 108 k-points): from 10 s (bands at 2 k-points) to 89 s (bands at 320 k-points) on 16 vCPUs (Intel Xeon), summing to 3.6 min.", "BoltzTraP2, band interpolation and Boltzmann transport (8 atoms, 4 bands, 656 irreducible k-points): 13 s on 4 vCPUs (AMD EPYC).", "Together these used 58 vCPU-minutes."]}}